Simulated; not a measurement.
{"formula": "Zr2Fe3Co", "space_group": "R-3m", "property": "optical response and colour of a metal", "method": {"name": "r²SCAN", "program": "dft", "known_error": "In our tests on 21 metals, its reflectance near 633 nm missed the measured one by 4 percentage points in the median, but by 19 to 28 in copper, TiN and AuAl₂, and in an earlier test by 38 in VN."}, "notes": ["The spectrum is that of independent particles, without local fields or spin–orbit coupling. The free electrons' damping isn't calculated, but taken as 0.1 eV. The transitions between bands are smeared by 0.1 eV, and their lifetimes, which would smooth peaks and dips, are left out.", "A reflectance is a flat surface's at normal incidence, and the colour is that of its mirror reflection in daylight. They and ε are means over polarisations. The film is free-standing and has that mean ε, and the sunlight is AM1.5G. The sphere is far smaller than the wavelength, and a value for a range is a mean over photon energy. The dip is the lowest clear local minimum from 390 to 750 nm, and its place is only rough.", "These are the figures of the magnetic order that is given, and can change much with that order. The plasma energy and colour can be far off if the moments are false.", "The lowest plasmon is taken as the first energy at which ε₁ rises through zero with an ε₂ under 2, or under 5 if that zero is sharp. The strongest peak of energy loss can lie far higher. Over 8 eV ε₁ often grazes zero, so the plasmon can be many eV wide, and another zero could have counted. Its energy hasn't been tested against measurement.", "The remaining notes are on the crystal's structure and ground state.", "r²SCAN puts the magnetic metals Cr, Fe and Co too low in energy beside many of their compounds, so one that has been made can seem unstable, most of all where that element is among its competing phases.", "r²SCAN can give a metal moments that are too large, or that the real one lacks, and can choose the wrong order."], "structure": {"cell": {"a": 5.02, "c": 12.193}, "sites": [["Zr", "6c", 0, 0, 0.3747], ["Fe", "9d", 0.5, 0, 0.5], ["Co", "3a", 0, 0, 0]], "relaxed_in": "r²SCAN", "starting_structure": "a calculated one from the Alexandria database"}, "values": {"unscreened_plasma_energy_of_free_electrons_eV": 3.7, "least_unscreened_plasma_energy_over_polarisations_eV": 3.63, "polarisation_of_plasmon_and_onset": "none, as they are those of the mean ε", "lowest_plasmon_eV": 17.36, "interband_onset_eV": null, "reflectance_percent": {"450 nm": 51, "550 nm": 57, "633 nm": 58, "650 nm": 59}, "permittivity_at_633_nm": {"ε1": -0.82, "ε2": 26}, "dip_in_reflectance": {"wavelength_nm": 450, "reflectance_percent": 51}, "interband_ε2": {"0.5 eV": 52, "0.75 eV": 34, "1 eV": 32, "1.25 eV": 36, "1.5 eV": 36, "2 eV": 25, "3 eV": 20, "5 eV": 9.5}, "plasmonic_quality_−ε1/ε2_at_633_nm": 0.03, "colour_CIELAB": {"L*": 80, "a*": -2, "b*": 5, "C*": 5}, "sunlight_absorbed_by_an_opaque_piece_percent": 41, "daylight_through_a_10_nm_film_percent": 18, "width_of_hyperbolic_range_eV": 0.0, "absorption_of_a_small_sphere_in_water_um2_per_um3": {"400 to 700 nm": 12, "700 to 1350 nm": 3.6}, "mean_interband_ε2_from_800_to_2500_nm": 37}, "ground_state": {"method": "r²SCAN", "program": "dft", "energy_above_hull_meV_per_atom": 24, "magnetic_order": "ferrimagnetic"}, "notes_on_the_results": {"notes": ["The free electrons' plasma energy is 3.70 eV (3.6 across c and 3.8 along c). The mean ε₁ first rises through zero at 0.76 eV, but with an ε₂ of 37 that is too damped to count as a plasmon. The lowest zero that is sharp, or has little loss, is the plasmon at 17.36 eV.", "Up to 8 eV, the mean ε₂ of the transitions between bands has a local peak of 39 at 1.4 eV. It is already over 1 at 0.3 eV, the lowest energy that is looked at, so no onset is given. A clear window, in which it stays under 1 just above the plasmon, is looked for only where the plasmon lies under 5 eV.", "At 633 nm, by axis, ε is −1.3 + 25i across c and 0.13 + 29i along c.", "The absorption of a small sphere of it in water has no strong, clear peak between 0.5 and 5 eV, but rises to 56 μm² per μm³ by 5 eV. The sphere's plasmon needs ε₁ near −3.5 and a small ε₂.", "From 1.72 eV to 1.98 eV, ε₁ is negative for one polarisation and positive for another, and that is the widest of several such stretches. But to count as hyperbolic it has to be larger in size than ε₂ in both, and no such range is 0.05 eV wide. Within that stretch it comes nearest at 1.76 eV, where ε is −1.2 + 32i across c and 1.3 + 33i along c."]}, "run_times": {"this_property": ["r²SCAN single point with independent-particle optics (6 atoms, 1,024 k-points, 109 bands, k·p interpolation between the k-points, spin-polarised): 3.5 min on 4 vCPUs (AMD EPYC)."]}}